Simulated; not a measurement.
{"formula": "C6H6N2O5", "space_group": "P-1", "property": "effective masses", "method": {"name": "r²SCAN+rVV10 without spin–orbit coupling or phonons, as the bare bands' conductivity masses, averaged over each edge's carriers at 300 K", "program": "The DFT code and BoltzTraP2 26.3.1"}, "notes": ["A carrier's mass is the harmonic mean over directions.", "The distance to the next band is the least at one k-point, among the states within 0.1 eV of the edge.", "A density-of-states mass gives the effective density of states at 300 K, and can lie under the conductivity mass where a band isn't parabolic.", "Values are capped at 50 mₑ. A heavier mass is only rough, and the interpolation's noise can make it far too light.", "Coordinates of k are in the reciprocal axes of the conventional cell.", "The remaining notes are on the crystal's structure and ground state.", "In a crystal of molecules, the gap in r²SCAN+rVV10 was typically 35 to 45% narrower than by G₀W₀ in our tests."], "caution": "Some of these results are doubtful; see the notes after them.", "values": {"electron_mass_mₑ": 2.2, "electron_masses_by_direction_mₑ": {"at 4° from a": 0.85, "at 11° from [1−1−1]": 8.0, "at 5° from [01−1]": 21}, "electron_density_of_states_mass_mₑ": 5.5, "effective_density_of_conduction_states_at_300_K_per_cm3": 3.2e+20, "conduction_bottom_at": "near k = (0.02, 0.36, −0.24)", "distance_to_the_next_conduction_band_eV": 0.07, "hole_mass_mₑ": 50, "hole_masses_by_direction_mₑ": {"at 20° from [1−11]": 24, "at 6° from b": "over 50", "at 14° from [10−1]": "over 50"}, "hole_density_of_states_mass_mₑ": 23, "effective_density_of_valence_states_at_300_K_per_cm3": 2.7e+21, "valence_top_at": "zone-boundary point k = (0, 0, 0.5)", "distance_to_the_next_valence_band_eV": 0.0}, "structure": {"cell": {"a": 6.821, "b": 7.254, "c": 7.733, "alpha": 80.79, "beta": 74.28, "gamma": 68.97}, "sites": [["C", "2i", 0.0663, 0.2784, 0.2964], ["C", "2i", 0.0931, 0.5724, 0.774], ["C", "2i", 0.1894, 0.8331, 0.835], ["C", "2i", 0.219, 0.3302, 0.3722], ["C", "2i", 0.2271, 0.6303, 0.8424], ["C", "2i", 0.3283, 0.907, 0.9058], ["H", "2i", 0.1079, 0.4187, 0.7731], ["H", "2i", 0.2969, 0.8789, 0.3709], ["H", "2i", 0.3565, 0.5254, 0.8994], ["H", "2i", 0.3544, 0.6466, 0.3985], ["H", "2i", 0.3874, 0.1357, 0.9361], ["H", "2i", 0.4482, 0.2204, 0.5034], ["O", "2i", 0.2141, 0.5022, 0.3593], ["O", "2i", 0.2842, 0.0981, 0.8875], ["O", "2i", 0.349, 0.1796, 0.4462], ["O", "2i", 0.4075, 0.7541, 0.4012], ["O", "2i", 0.4733, 0.7901, 0.9744], ["N", "2i", 0.0325, 0.9705, 0.7677], ["N", "2i", 0.094, 0.0864, 0.298]], "relaxed_in": "r²SCAN+rVV10", "starting_structure": "a measured one from the Crystallography Open Database"}, "ground_state": {"method": "r²SCAN+rVV10", "program": "dft", "energy_above_hull_meV_per_atom": 223, "magnetic_order": "none"}, "notes_on_the_results": {"notes": ["Holes, whose edge lies at the zone-boundary point k = (0, 0, 0.5): 24.5 mₑ at 20° from [1−11], 65 at 6° from b and 270 at 14° from [10−1], with a harmonic mean of 50.0. Their density-of-states mass, with all bands and valleys, is 22.6 mₑ. At the edge's own wavevector, the next band lies 0.09 eV lower. Among the states within 0.1 eV of the edge, that vertical distance falls to zero.", "A check of the slopes at some points suggests that the interpolation makes the holes about 8% too heavy.", "The remaining notes are on the crystal's structure and ground state.", "Its volume ends 8% smaller than in the measured structure from which it began. The calculation leaves out thermal and zero-point expansion."], "on_the_method": {"known_error": "We have no test on crystals of molecules or on bands as narrow as its holes', whose masses depend strongly on the functional, and whose real carriers often hop as small polarons."}}, "run_times": {"this_property": ["r²SCAN+rVV10 single point with band energies, 6 runs (38 atoms, 36 k-points): from 7 s (bands at 1 k-point) to 23 s (bands at 320 k-points) on 16 vCPUs, summing to 1.7 min.", "BoltzTraP2, band interpolation and Boltzmann transport (38 atoms, 4 bands, 630 irreducible k-points): 11 s on 4 vCPUs (AMD EPYC).", "Together these used 28 vCPU-minutes."]}}